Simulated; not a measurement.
{"formula": "CoMnFeS4", "space_group": "P4_122", "property": "electric field gradients and quadrupole couplings", "method": {"name": "r²SCAN", "program": "dft", "known_error": "In our tests on 74 crystals, none a known magnet or with a U, 83 quadrupole couplings lay typically 10% from the measured ones, but small ones can be far off, and in four salts with nearly degenerate d orbitals Fe's Mössbauer splittings were mostly 1.6 to 3 times too large."}, "notes": ["The gradients are for atoms at rest. Vzz is the tensor's principal value of largest size. A coupling is the size of eQVzz/h, for the isotope's tabulated quadrupole moment Q (Stone, IAEA, INDC(NDS)-0833, 2021). A site's number counts its element's sites in the structure's order.", "The gradients are those of the magnetic state, whose order, uneven filling of the orbitals or slight distortion can give a site a gradient or an asymmetry that the structure's symmetry forbids. Where it makes a site's atoms differ, the largest is given. An NQR line leaves out the hyperfine field of that order, which would split it.", "The remaining notes are on the crystal's structure and ground state.", "Without a U, r²SCAN can turn an insulating sulfide or selenide with moments into a metal, as r²SCAN did GaV₄S₈ in our tests, though most such metals had no gap in HSE06 either.", "r²SCAN can give a metal moments that are too large, or that the real one lacks, and can choose the wrong order."], "caution": "Some of these results are doubtful; see the notes after them.", "values": {"sites": {"Co": {"Vzz_1e21_V_per_m2": -1.47, "asymmetry": 0.62, "Vzz_axis": "at 87° to its shortest bond (to S)", "isotope": "59Co", "quadrupole_coupling_size_MHz": 14.9, "highest_NQR_line_MHz": 3.06}, "Mn": {"Vzz_1e21_V_per_m2": 0.55, "asymmetry": 0.7, "isotope": "55Mn", "quadrupole_coupling_size_MHz": 4.42, "highest_NQR_line_MHz": 1.23}, "Fe": {"Vzz_1e21_V_per_m2": -3.7, "asymmetry": 0.69}, "S1": {"Vzz_1e21_V_per_m2": -0.91, "asymmetry": 0.29, "isotope": "33S", "quadrupole_coupling_size_MHz": 1.53, "highest_NQR_line_MHz": 0.775}, "S2": {"Vzz_1e21_V_per_m2": -0.91, "asymmetry": 0.6, "isotope": "33S", "quadrupole_coupling_size_MHz": 1.53, "highest_NQR_line_MHz": 0.809}}}, "structure": {"cell": {"a": 6.972, "c": 9.841}, "sites": [["Co", "4c", 0.2477, 0.2477, 0.375], ["Mn", "4a", 0, 0.2536, 0], ["Fe", "4b", 0.5, 0.2539, 0], ["S", "8d", 0.0121, 0.25, 0.7537], ["S", "8d", 0.2503, 0.4948, 0.9962]], "relaxed_in": "r²SCAN", "starting_structure": "a calculated one from the Open Quantum Materials Database"}, "ground_state": {"method": "r²SCAN", "program": "dft", "energy_above_hull_meV_per_atom": 60, "magnetic_order": "ferrimagnetic"}, "notes_on_the_results": {"notes": ["By Löwdin's projections, Co's d orbitals hold 7.59 electrons, and dxy + dx²−y² − (dxz + dyz)/2 − dz² is −0.06, with z along the axis of Vzz. These counts move charge from anions to cations, so they compare only between sites with like neighbours, and to about 0.03 electron. A positive imbalance makes Vzz more positive, but uneven p orbitals, which aren't counted, often outweigh it.", "At Mn, Fe, S1 and S2, a coarser mesh of k-points may change the gradient by up to a quarter, or by 0.04 × 10²¹ V/m² where it is small."]}, "run_times": {"this_property": ["r²SCAN single point with electric field gradients, 2 runs (28 atoms, spin-polarised): 94 s (108 k-points) and 2.8 min (216 k-points) on 16 vCPUs (AMD EPYC).", "r²SCAN single point (28 atoms, 245 k-points, spin-polarised): 3.0 min on 16 vCPUs (AMD EPYC).", "Together these used 2.0 vCPU-hours."]}}